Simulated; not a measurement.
{"material": "Au(111) on NiGe(210) (MnP structure)", "family": "metal films on silicides and a germanide", "design": {"metal": "Au(111)", "substrate": "NiGe(210)"}, "interface": "Au(111) on NiGe(210) (MnP structure)", "metal_structure": "fcc", "model": "A clean film on a clean face, at 0 K. It is strained to a common cell with at least six of its atoms to a layer, and never to a smaller one or a multiple of that, even where the two lattices match, so it usually meets the face at many different sites. The work of adhesion is the work to part them, or twice the metal's surface energy if that is less. The contact angle follows from it by the Young–Dupré equation.", "method": "r²SCAN+rVV10 with PAW at 450 eV, in the DFT code. The learned potential PET-MAD searched for the face's reconstruction and the film's placing, and DFT relaxed the lowest that it found, with the ceramic's lower half held and the film's outer layers rigid. There is no dipole correction. Each material's crystal and surface energy, and an insulator's band edges, were calculated once beforehand, and aren't among this design's timed runs.", "check_against_measurements": {"summary": "No measurement of wetting was found for these crystals, so the values are unchecked. On insulating oxides and halides, the same method's changes were 0.73 J/m² off, against 0.84 for predicting none.", "properties": {}}, "work_of_adhesion_J_per_m2": 2.09, "work_to_part_J_per_m2": 2.09, "work_to_part_before_sides_relax_J_per_m2": 2.56, "work_to_part_by_PET_MAD_J_per_m2": 1.45, "given_back_as_sides_relax_J_per_m2": {"film": 0.36, "ceramic": 0.11}, "contact_angle_degrees": 45, "metal_surface_energy_J_per_m2": 1.22, "ceramic_surface_energy_mean_of_both_faces_J_per_m2": 1.72, "first_layer_above_highest_ceramic_atom_angstrom": 1.74, "first_layer_to_nearest_ceramic_atom": {"Au–Ge": {"least_angstrom": 2.43, "mean_angstrom": 2.69, "film_atoms": 14, "film_atoms_near_the_least": 10, "near_means_within_angstrom": 0.35}, "Au–Ni": {"least_angstrom": 2.58, "mean_angstrom": 2.81, "film_atoms": 14, "film_atoms_near_the_least": 12, "near_means_within_angstrom": 0.35}}, "in_the_top_angstrom_of_a_cell_of_the_bare_face": "2 Ge and 2 Ni", "area_angstrom2": 100.3, "film_principal_strains": [0.0344, -0.0485], "angle_as_laid_between_film_shortest_in_plane_bond_and_face_shortest_repeat_degrees": 0.0, "k_mesh": [5, 2, 1], "crystals": ["NiGe is indexed in Pnma, with a = 5.301 Å, b = 3.433 Å, c = 5.782 Å, as DFT relaxed it. It started from the Crystallography Open Database's entry 9008935, which PET-MAD relaxed first."], "structure_relaxed_by_PET_MAD": {"cell_angstrom": [[0.0, 5.782, 0.0], [-17.349, 0.0, 0.0], [0.0, 0.0, 27.97]], "elements": ["Ge", "Ge", "Ge", "Ge", "Ni", "Ni", "Ni", "Ni", "Ni", "Ni", "Ni", "Ni", "Ge", "Ge", "Ge", "Ge", "Ge", "Ge", "Ge", "Ge", "Ni", "Ni", "Ni", "Ni", "Ni", "Ni", "Ni", "Ni", "Ge", "Ge", "Ge", "Ge", "Ge", "Ge", "Ge", "Ge", "Ni", "Ni", "Ni", "Ni", "Ni", "Ni", "Ni", "Ni", "Ge", "Ge", "Ge", "Ge", "Ge", "Ge", "Ge", "Ge", "Ni", "Ni", "Ni", "Ni", "Ni", "Ni", "Ni", "Ni", "Ge", "Ge", "Ge", "Ge", "Au", "Au", "Au", "Au", "Au", "Au", "Au", "Au", "Au", "Au", "Au", "Au", "Au", "Au", "Au", "Au", "Au", "Au", "Au", "Au", "Au", "Au", "Au", "Au", "Au", "Au", "Au", "Au", "Au", "Au", "Au", "Au", "Au", "Au", "Au", "Au", "Au", "Au", "Au", "Au", "Au", "Au", "Au", "Au", "Au", "Au", "Au", "Au", "Au", "Au", "Au", "Au", "Au", "Au", "Au", "Au"], "positions_angstrom": [[-2.735, 2.131, 5.501], [-11.41, 2.131, 5.501], [-7.071, 0.762, 5.5], [-15.746, 0.762, 5.5], [-4.778, 1.052, 5.89], [-13.452, 1.052, 5.89], [-0.441, 1.838, 5.889], [-9.115, 1.838, 5.889], [-6.066, 4.835, 6.836], [-14.74, 4.835, 6.836], [-1.729, 3.838, 6.836], [-10.403, 3.838, 6.836], [-8.047, 3.65, 6.747], [-16.721, 3.65, 6.747], [-3.71, 5.022, 6.747], [-12.384, 5.022, 6.747], [-5.585, 2.498, 7.448], [-14.259, 2.498, 7.448], [-1.247, 0.392, 7.448], [-9.921, 0.392, 7.448], [-7.528, 1.122, 7.849], [-16.203, 1.122, 7.849], [-3.192, 1.768, 7.849], [-11.866, 1.768, 7.849], [-0.14, 4.674, 8.862], [-8.815, 4.674, 8.862], [-4.478, 3.999, 8.862], [-13.152, 3.999, 8.862], [-2.131, 3.388, 9.092], [-10.806, 3.388, 9.092], [-6.468, 5.285, 9.092], [-15.143, 5.285, 9.092], [-8.186, 2.461, 9.608], [-16.886, 2.458, 9.574], [-3.873, 0.441, 9.608], [-12.525, 0.435, 9.611], [-1.515, 1.116, 9.791], [-10.151, 1.102, 9.776], [-5.832, 1.794, 9.819], [-14.52, 1.775, 9.776], [-2.835, 4.64, 10.951], [-11.511, 4.633, 10.967], [-7.143, 4.043, 10.952], [-15.869, 4.028, 10.946], [-4.818, 3.332, 11.268], [-13.484, 3.287, 11.181], [-0.489, 5.356, 11.184], [-9.156, 5.364, 11.254], [-2.245, 2.326, 11.806], [-10.931, 2.251, 11.76], [-6.586, 0.619, 11.853], [-15.265, 0.546, 11.724], [-4.228, 1.07, 11.888], [-12.935, 1.048, 11.901], [-8.578, 1.86, 11.884], [-17.265, 1.817, 11.818], [-5.507, 4.731, 13.032], [-14.186, 4.657, 12.881], [-1.096, 3.976, 12.935], [-9.935, 3.937, 12.954], [-7.612, 3.582, 13.21], [-16.095, 3.286, 13.182], [-3.093, 5.294, 13.2], [-11.916, 5.217, 13.264], [-18.727, 5.65, 15.117], [-18.746, 8.443, 15.158], [-21.273, 7.344, 14.595], [-23.709, 6.074, 15.153], [-21.257, 10.07, 15.329], [-23.672, 8.868, 15.274], [-26.278, 7.662, 14.676], [-28.758, 6.65, 15.287], [-26.243, 10.704, 15.186], [-28.759, 9.415, 15.259], [-31.058, 8.176, 14.185], [-16.282, 6.712, 14.216], [-31.289, 11.277, 15.346], [-16.361, 9.937, 15.452], [-17.201, 5.583, 17.671], [-17.176, 8.401, 17.662], [-19.656, 7.136, 17.539], [-22.112, 5.898, 17.628], [-19.637, 10.028, 17.67], [-22.102, 8.745, 17.671], [-24.601, 7.547, 17.592], [-27.052, 6.342, 17.591], [-24.608, 10.452, 17.647], [-27.068, 9.201, 17.626], [-29.591, 8.041, 17.638], [-32.076, 6.829, 17.64], [-29.566, 10.921, 17.698], [-32.028, 9.664, 17.677], [-15.528, 5.351, 20.103], [-15.528, 8.242, 20.103], [-18.007, 7.003, 20.103], [-20.485, 5.764, 20.103], [-18.007, 9.894, 20.103], [-20.485, 8.655, 20.103], [-22.963, 7.416, 20.103], [-25.442, 6.177, 20.103], [-22.963, 10.307, 20.103], [-25.442, 9.068, 20.103], [-27.92, 7.829, 20.103], [-30.399, 6.59, 20.103], [-27.92, 10.72, 20.103], [-30.399, 9.481, 20.103], [-18.833, 5.626, 22.47], [-18.833, 8.517, 22.47], [-21.311, 7.278, 22.47], [-23.79, 6.039, 22.47], [-21.311, 10.169, 22.47], [-23.79, 8.93, 22.47], [-26.268, 7.691, 22.47], [-28.746, 6.452, 22.47], [-26.268, 10.582, 22.47], [-28.746, 9.343, 22.47], [-31.225, 8.104, 22.47], [-16.354, 6.865, 22.47], [-31.225, 10.995, 22.47], [-16.354, 9.756, 22.47]]}, "structure_relaxed_by_DFT": {"cell_angstrom": [[0.0, 5.782, 0.0], [-17.349, 0.0, 0.0], [0.0, 0.0, 27.97]], "elements": ["Ge", "Ge", "Ge", "Ge", "Ni", "Ni", "Ni", "Ni", "Ni", "Ni", "Ni", "Ni", "Ge", "Ge", "Ge", "Ge", "Ge", "Ge", "Ge", "Ge", "Ni", "Ni", "Ni", "Ni", "Ni", "Ni", "Ni", "Ni", "Ge", "Ge", "Ge", "Ge", "Ge", "Ge", "Ge", "Ge", "Ni", "Ni", "Ni", "Ni", "Ni", "Ni", "Ni", "Ni", "Ge", "Ge", "Ge", "Ge", "Ge", "Ge", "Ge", "Ge", "Ni", "Ni", "Ni", "Ni", "Ni", "Ni", "Ni", "Ni", "Ge", "Ge", "Ge", "Ge", "Au", "Au", "Au", "Au", "Au", "Au", "Au", "Au", "Au", "Au", "Au", "Au", "Au", "Au", "Au", "Au", "Au", "Au", "Au", "Au", "Au", "Au", "Au", "Au", "Au", "Au", "Au", "Au", "Au", "Au", "Au", "Au", "Au", "Au", "Au", "Au", "Au", "Au", "Au", "Au", "Au", "Au", "Au", "Au", "Au", "Au", "Au", "Au", "Au", "Au", "Au", "Au", "Au", "Au", "Au", "Au"], "positions_angstrom": [[-2.735, 2.131, 5.501], [-11.41, 2.131, 5.501], [-7.071, 0.762, 5.5], [-15.746, 0.762, 5.5], [-4.778, 1.052, 5.89], [-13.452, 1.052, 5.89], [-0.441, 1.838, 5.889], [-9.115, 1.838, 5.889], [-6.066, 4.835, 6.836], [-14.74, 4.835, 6.836], [-1.729, 3.838, 6.836], [-10.403, 3.838, 6.836], [-8.047, 3.65, 6.747], [-16.721, 3.65, 6.747], [-3.71, 5.022, 6.747], [-12.384, 5.022, 6.747], [-5.585, 2.498, 7.448], [-14.259, 2.498, 7.448], [-1.247, 0.392, 7.448], [-9.921, 0.392, 7.448], [-7.528, 1.122, 7.849], [-16.203, 1.122, 7.849], [-3.192, 1.768, 7.849], [-11.866, 1.768, 7.849], [-0.14, 4.674, 8.862], [-8.815, 4.674, 8.862], [-4.478, 3.999, 8.862], [-13.152, 3.999, 8.862], [-2.131, 3.388, 9.092], [-10.806, 3.388, 9.092], [-6.468, 5.285, 9.092], [-15.143, 5.285, 9.092], [-8.213, 2.451, 9.606], [-16.915, 2.452, 9.562], [-3.898, 0.433, 9.572], [-12.555, 0.44, 9.596], [-1.536, 1.11, 9.793], [-10.167, 1.091, 9.781], [-5.844, 1.79, 9.8], [-14.539, 1.786, 9.78], [-2.842, 4.652, 10.924], [-11.523, 4.636, 10.931], [-7.147, 4.028, 10.925], [-15.884, 4.021, 10.911], [-4.822, 3.328, 11.227], [-13.489, 3.286, 11.176], [-0.497, 5.361, 11.171], [-9.156, 5.36, 11.243], [-2.297, 2.345, 11.792], [-10.97, 2.248, 11.763], [-6.625, 0.623, 11.856], [-15.315, 0.534, 11.702], [-4.278, 1.06, 11.832], [-12.982, 1.042, 11.895], [-8.62, 1.854, 11.902], [-17.319, 1.82, 11.82], [-5.518, 4.702, 12.982], [-14.223, 4.65, 12.856], [-1.13, 3.999, 12.906], [-9.961, 3.948, 12.922], [-7.648, 3.623, 13.166], [-16.14, 3.314, 13.142], [-3.134, 5.297, 13.152], [-11.945, 5.189, 13.21], [-18.732, 5.666, 15.042], [-18.692, 8.46, 15.116], [-21.231, 7.511, 14.35], [-23.643, 6.184, 15.017], [-21.232, 10.142, 15.309], [-23.654, 8.967, 15.207], [-26.266, 7.797, 14.767], [-28.746, 6.705, 15.157], [-26.222, 10.814, 15.081], [-28.764, 9.482, 15.234], [-31.055, 8.21, 14.169], [-16.284, 6.766, 14.187], [-31.257, 11.32, 15.264], [-16.335, 10.016, 15.383], [-17.198, 5.6, 17.58], [-17.164, 8.406, 17.527], [-19.67, 7.137, 17.403], [-22.131, 5.93, 17.499], [-19.616, 10.033, 17.566], [-22.102, 8.766, 17.572], [-24.609, 7.573, 17.451], [-27.059, 6.356, 17.476], [-24.61, 10.486, 17.505], [-27.055, 9.21, 17.488], [-29.594, 8.051, 17.52], [-32.09, 6.858, 17.505], [-29.562, 10.954, 17.576], [-32.007, 9.674, 17.547], [-15.528, 5.336, 19.909], [-15.528, 8.227, 19.909], [-18.007, 6.988, 19.909], [-20.485, 5.749, 19.909], [-18.007, 9.879, 19.909], [-20.485, 8.64, 19.909], [-22.964, 7.401, 19.909], [-25.442, 6.162, 19.909], [-22.964, 10.292, 19.909], [-25.442, 9.053, 19.909], [-27.92, 7.814, 19.909], [-30.399, 6.575, 19.909], [-27.92, 10.705, 19.909], [-30.399, 9.466, 19.909], [-18.833, 5.612, 22.276], [-18.833, 8.503, 22.276], [-21.311, 7.264, 22.276], [-23.79, 6.025, 22.276], [-21.311, 10.155, 22.276], [-23.79, 8.916, 22.276], [-26.268, 7.677, 22.276], [-28.747, 6.438, 22.276], [-26.268, 10.568, 22.276], [-28.747, 9.329, 22.276], [-31.225, 8.09, 22.276], [-16.355, 6.851, 22.276], [-31.225, 10.981, 22.276], [-16.355, 9.742, 22.276]]}, "run_times": ["search of a film's placings with PET-MAD (120 atoms): 101 s on 16 vCPUs (Intel Xeon).", "r²SCAN+rVV10 relaxation of a slab, 5 runs (56 to 120 atoms): 105 to 1,088 s each on 16 vCPUs (AMD EPYC, Intel Xeon)."]}